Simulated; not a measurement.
{"formula": "Sn3N4", "space_group": "Fd-3m", "property": "point defect", "of": {"defect": "O on N's site"}, "method": {"name": "r²SCAN supercell at one k-point, searched from several starting structures in PBEsol, corrected for its size, and set against HSE06's band edges", "program": "VASP 6.6.1, with our DFT code for the band edges and the permittivity, and pydefect 0.10.1 for the correction"}, "notes": ["Charges from +1 to −1 were calculated, in a supercell of 84 atoms whose images lie 11.1 Å apart. There, at one mean-value k-point, away from Γ, VASP relaxed ten defect structures with PBEsol, and then, with r²SCAN, the best at each charge that the defect held. A relaxation stops, often at its first step in the second functional, once it is predicted to gain under 4 meV more in the first or 8 meV in the second, and that gain is counted. One that runs out of steps may have up to 50 meV left. The size correction (after Kumagai and Oba) uses a static permittivity of 15.4.", "Only the nearest neighbours are listed, so longer bonds may be left out."], "caution": "Some of these results are doubtful; see the notes after them.", "values": {"host_band_gap_eV": 1.64, "stable_charges": [1, 0], "transition_levels": [{"charges": "+1/0", "above_valence_band_eV": 1.63, "below_conduction_band_eV": 0.01, "kind": "shallow donor"}], "formation_energy_with_fermi_level_at_valence_band_top_eV": {"+1": -1.81, "0": -0.18}, "formation_energy_with_fermi_level_in_mid_gap_eV": -0.99, "growth_for_these_energies": {"chemical_potentials_from_elements_at_0_K_eV": {"O": -2.8, "N": 0.0}, "in_equilibrium_with": ["the phases into which the crystal would decompose, in its place", "elemental Sn", "solid SnO₂ from the Materials Project"]}}, "structure": {"origin_choice": 2, "cell": {"a": 9.037}, "sites": [["Sn", "8a", 0.125, 0.125, 0.125], ["Sn", "16d", 0.5, 0.5, 0.5], ["N", "32e", 0.259, 0.259, 0.259]], "relaxed_in": "r²SCAN", "starting_structure": "a calculated one from the Materials Project"}, "ground_state": {"method": "r²SCAN", "program": "our DFT code", "energy_above_hull_meV_per_atom": 89, "magnetic_order": "none"}, "notes_on_the_results": {"notes": ["Its formation energy is below zero at every Fermi level, so either the crystal takes up this defect in bulk, or a competing phase that would limit it isn't listed.", "Aligned by the mean electrostatic potential, HSE06's valence-band top lies 0.55 eV below r²SCAN's, and its conduction-band bottom 0.13 eV above r²SCAN's, whose gap is 0.96 eV with the supercell's settings. These values leave out spin–orbit coupling, which hardly changes the ground state's gap. Unless it is said below, a deep level stays put while those edges move, so its depth changes by that edge's shift.", "The level (+1/0) is shallow: no deeper state of its electron was found by a search that began in PBEsol, and a hydrogen-like model with a calculated band mass of 0.13 free-electron masses binds it by under 0.01 eV.", "At a charge of +1, it has 4 Sn at 2.13 to 2.27 Å, where N had 4 Sn at 2.10 to 2.18 Å.", "By these energies the crystal can't form from N₂ at 1000 K and 1 bar (−1.03 eV for N), so, of the growths that its competing phases allow, the one that needs the least of that gas is taken, whether or not it is the best. These energies put the crystal 80 meV per atom above its competing phases of other formulas, so it is taken as level with them, which narrows the chemical potentials' range or fixes them.", "At a charge of −1 the extra electrons spread widely from each of the search's usual starting structures that settled in PBEsol, whose conduction band lies too low. So four distorted starting structures were relaxed again at a k-point where that band lies 0.99 eV higher. None gave a settled structure with those electrons localised in the gap. A DX centre isn't ruled out.", "No growth is in equilibrium with so unstable a crystal. Its own atoms' chemical potentials are on average 0.08 eV higher than those that are used, and one element's may be many times that, which would shift the formation energies, but not the levels.", "The remaining notes are on the crystal's structure and ground state.", "At its size, the gap in r²SCAN is typically 20 to 40% too narrow, by our tests, and can be under half the real one."], "on_the_method": {"known_error": "Twenty donors' levels were 0.15 eV from measured ones on average, but the seven deeper than 0.1 eV were 0.4 off and the worst 1.4; formation energies were 0.5 eV off for Schottky and Frenkel pairs, nearly all in halides, and a like calculation of neutral oxygen vacancies was 0.8 eV off."}}, "run_times": {"this_property": ["Our DFT code, HSE06 single point with band energies (14 atoms, 5×5×5 k-mesh, bands at 1 k-point): 50 s on 16 vCPUs (AMD EPYC).", "Our DFT code, r²SCAN single point with band energies (14 atoms, 5×5×5 k-mesh, bands at 4 k-points): 6 s on 4 vCPUs (AMD EPYC).", "Our DFT code, r²SCAN DFPT Γ-point phonons, permittivity and Born charges with their ground state (14 atoms, 5×5×5 k-mesh, 7×7×7 k-mesh for the density and further k-points of its own for the field's response): 85 s on 4 vCPUs (AMD EPYC 9R45).", "pydefect, finite-size charge corrections, 9 runs: 2 to 3 s each on 4 vCPUs, summing to 26 s.", "Its runs, timed or not, include those on the perfect crystal, and any on an element, but not those behind its hull of competing phases."]}}